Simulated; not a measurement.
{"formula": "FeCoSi", "space_group": "P-62m", "property": "plasma frequency and Fermi velocity", "method": {"name": "r²SCAN", "program": "The DFT code and BoltzTraP2 26.3.1", "known_error": "In our tests on 28 metals, its plasma frequencies missed the measured ones by 13% in the median and were mostly too high, most of all in the magnets Fe and FeSn, at 1.7 and 2.6 times the measured."}, "notes": ["BoltzTraP2 interpolated the bands from 420 irreducible k-points. The sums over the Fermi surface are at 300 K, without spin–orbit coupling. The plasma frequency is Drude's, unscreened. All electrons are taken to have one mean free path λ, which isn't calculated. Correlations that make electrons heavier are left out.", "These are the figures of the magnetic order that is given, and can change much with that order.", "The remaining notes are on the crystal's structure and ground state.", "r²SCAN puts the magnetic metals Cr, Fe and Co too low in energy beside many of their compounds, so one that has been made can seem unstable, most of all where that element is among its competing phases.", "r²SCAN can give a metal moments that are too large, or that the real one lacks, and can choose the wrong order."], "values": {"plasma_frequency_eV": 2.43, "rms_fermi_velocity_1e5_m_per_s": 2.67, "resistivity_times_mean_free_path_1e-16_ohm_m2": 30.6, "lowest_plasma_frequency_eV": 2.41, "highest_plasma_frequency_eV": 2.44, "resistivity_times_mean_free_path_along_best_axis_1e-16_ohm_m2": 23.4, "resistivity_times_mean_free_path_along_worst_axis_1e-16_ohm_m2": 36.2, "spin_polarisation_of_current_percent": 70}, "structure": {"cell": {"a": 5.916, "c": 3.375}, "sites": [["Fe", "3f", 0.4139, 0, 0], ["Co", "3g", 0.7457, 0, 0.5], ["Si", "1a", 0, 0, 0], ["Si", "2d", "1/3", "2/3", 0.5]], "relaxed_in": "r²SCAN", "starting_structure": "a calculated one from the Open Quantum Materials Database"}, "ground_state": {"method": "r²SCAN", "program": "dft", "energy_above_hull_meV_per_atom": 109, "magnetic_order": "ferromagnetic"}, "notes_on_the_results": {"notes": ["The plasma frequency is 2.44 eV in the ab plane and 2.41 along c, with a root mean square of 2.43.", "The resistivity times λ is 36.2 × 10⁻¹⁶ Ω m² in the ab plane and 23.4 along c, with a harmonic mean of 30.6.", "The mean plasma frequency is 2.24 eV for the majority spin and 0.95 eV for the minority spin, which add in squares. In these sums the two spins have 0.09 and 0.27 states per eV and atom, with root-mean-square velocities of 4.90 and 1.20 × 10⁵ m/s. With one relaxation time, the current's spin polarisation is 70%, in favour of the majority spin."]}, "run_times": {"this_property": ["r²SCAN single point with band energies, 5 runs (9 atoms, 1,215 k-points, spin-polarised): from 16 s (bands at 80 k-points) to 36 s (bands at 420 k-points) on 16 vCPUs (AMD EPYC), summing to 2.3 min.", "BoltzTraP2, band interpolation and Boltzmann transport, 3 runs (9 atoms, 12 bands): from 7 s (80 irreducible k-points) to 10 s (420 irreducible k-points) on 4 vCPUs (AMD EPYC), summing to 24 s.", "Together these used 38 vCPU-minutes."]}}